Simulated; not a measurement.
{"material": "amorphous Si₃₆B₃₅Al₂₉ oxide", "nominal_atomic_percent": {"Al": 10.82, "B": 13.06, "O": 62.69, "Si": 13.43}, "how_its_cells_were_made": "The learned potential PET-MAD-S 1.6 cooled 6 melts of about 100 atoms (starting temperature 4200 to 4400 K) at 120 K/ps, with its pressure corrected to DFT's, to 45% of their starting temperature, and then to 300 K in a few ps. VASP, in r²SCAN+rVV10 without spin, then relaxed each glass's atoms and volume at 0 K. Springs kept the hot anions from pairing. So fast a quench leaves more disorder than a real glass has, and the composition may really crystallise or unmix.", "cell": "Number 2 of 6. One cell's values scatter about the glass's.", "atoms_in_the_cell": {"Al": 11, "B": 13, "O": 64, "Si": 14}, "structure": {"method": "A learned potential's quench, last relaxed in r²SCAN+rVV10 by our DFT code.", "cubic_cell_side_angstrom": 10.992, "positions_angstrom": {"Al": [[5.65, 7.2, 7.46], [7.85, 6.12, 6.27], [9.98, 8.68, 9.97], [7.8, 5.43, 3.17], [6.12, 5.68, 10.3], [1.72, 7.11, 8.7], [10.7, 6.49, 3.28], [8.8, 6.91, 0.78], [4.59, 8.47, 9.63], [10.13, 2.85, 1.08], [3.65, 2.41, 1.88]], "B": [[10.86, 8.5, 7.24], [10.33, 5.15, 5.87], [9.34, 3.19, 3.84], [3.35, 0.03, 3.14], [5.96, 4.1, 6.55], [10.36, 2.85, 6.05], [0.4, 10.5, 6.17], [9.46, 0.94, 6.82], [7.99, 9.12, 1.52], [3.28, 7.02, 6.1], [0.85, 8.94, 2.11], [6.49, 10.38, 4.96], [8.53, 8.26, 7.7]], "O": [[5.32, 6.88, 9.19], [0.47, 10.23, 1.94], [4.63, 2.93, 3.22], [2.54, 6.74, 4.93], [9.58, 4.39, 9.39], [10.58, 6.09, 4.92], [6.38, 5.38, 6.9], [2.63, 7.06, 7.28], [2.67, 4.09, 4.55], [8.91, 8.73, 0.59], [7.65, 6.71, 4.57], [0.09, 4.01, 6.01], [0.25, 8.14, 8.52], [6.26, 10.92, 3.7], [6.5, 2.97, 7.07], [9.24, 5.26, 6.67], [10.22, 2.05, 7.15], [2.75, 1.11, 2.73], [1.0, 5.6, 9.15], [1.32, 0.41, 5.75], [10.98, 1.47, 0.53], [0.75, 9.2, 6.45], [7.27, 6.61, 0.19], [0.14, 4.46, 0.49], [4.96, 5.02, 0.46], [9.25, 6.07, 2.29], [2.1, 6.08, 0.54], [8.24, 4.0, 3.96], [4.62, 7.23, 6.05], [10.13, 3.13, 2.76], [4.22, 10.36, 2.09], [9.66, 2.42, 4.95], [5.19, 9.07, 8.04], [0.15, 8.06, 2.83], [5.01, 4.05, 5.59], [3.71, 5.75, 2.77], [2.04, 8.55, 1.48], [8.6, 8.79, 8.91], [4.42, 1.5, 0.59], [2.42, 3.52, 1.41], [7.33, 9.3, 5.13], [8.58, 3.26, 0.44], [10.08, 10.81, 6.38], [6.85, 9.86, 1.33], [8.11, 0.86, 6.95], [6.95, 4.42, 9.52], [2.85, 7.89, 9.95], [2.25, 0.05, 0.15], [5.72, 8.45, 3.3], [4.57, 9.94, 10.53], [1.19, 5.45, 2.85], [10.13, 6.79, 10.59], [3.38, 10.46, 4.38], [8.2, 8.51, 2.75], [10.97, 10.02, 10.38], [5.76, 10.81, 5.98], [5.85, 0.72, 8.32], [6.28, 5.9, 2.59], [4.4, 7.44, 1.01], [3.52, 10.81, 7.1], [7.41, 7.57, 7.23], [8.0, 2.14, 9.14], [9.59, 8.19, 6.82], [3.55, 1.86, 5.5]], "Si": [[10.71, 5.31, 10.03], [3.82, 0.04, 0.4], [1.55, 4.8, 1.32], [0.64, 0.01, 0.48], [5.76, 9.89, 2.55], [2.94, 0.39, 5.69], [2.58, 5.54, 3.89], [5.1, 10.59, 7.43], [7.09, 1.71, 7.89], [4.01, 3.17, 4.67], [4.93, 5.98, 1.74], [7.19, 8.17, 3.98], [2.83, 7.51, 0.58], [8.23, 3.56, 9.9]]}}, "density": {"method": "The volume that VASP's r²SCAN+rVV10 gave after the learned potential's quench.", "known_error": "It was 4% from the measured density (root mean square) in 45 oxide glasses and dense films.", "g_per_cm3": 2.32}, "thermal_conductivity": {"method": "Calculated by the harmonic theory of Allen and Feldman, in r²SCAN+rVV10 without spin, by our plane-wave PAW DFT code. That relaxed the cell's atoms again at its volume, to 0.003 eV/Å, and found its force constants by perturbation theory, at 500 eV and Γ. They were interpolated to 4×4×4 wavevectors, with the long-ranged forces of the Born charges. A mode's diffusivity sums its couplings to the others by the heat flux, and we gave that sum's delta function a Gaussian's standard deviation of 1.7 meV, which is four spacings of the lower half of the modes. The modes have Bose–Einstein statistics, and the structure is frozen at every temperature. Anharmonicity, the long free paths of sound waves, any electrons' heat and a film's interfaces are left out.", "known_error": "It usually reads low, and it failed its check on films. For about 55 bulk oxide glasses at room temperature, it gave a median 0.8 of the measured value, and 0.65 to 1.1 for eight in ten. About a quarter of those were measured as diffusivities, which we multiplied by our own heat capacities. For 19 oxide and nitride films the median was 0.8 too, but that range was 0.5 to 1.6, and it predicted the changes between one laboratory's films no better than assuming none. In–Zn and In–Ga–Zn oxides read 0.45 to 0.75, and no oxide of Hf or Zr could be checked. Other temperatures are nearly unchecked, and the cold values can be much lower still, as Si₃N₄'s was at 100 K.", "at_300_k_w_per_m_k": 0.792, "along_x_y_and_z_at_300_k_w_per_m_k": [0.876, 0.77, 0.73], "by_temperature_w_per_m_k": {"100 K": 0.374, "150 K": 0.53, "200 K": 0.644, "250 K": 0.728, "300 K": 0.792, "400 K": 0.88, "500 K": 0.935, "600 K": 0.971}}, "dielectric_response": {"method": "Perturbation theory in r²SCAN+rVV10 by our DFT code, on a shifted 2×2×2 mesh, with the ions' part from the harmonic modes at Γ. One soft mode can dominate that part in a cell.", "known_error": "These weren't themselves checked against measurements. In 356 oxide cells both constants were a median 2% above those of a method in VASP, whose static constant erred by about 25% against measured oxides. That one was 1.6 to 1.8 times too high for five of nine films with much La or Zr, and only 0.4 to 0.6 of the four highest measured constants, those of Nb₂O₅, SrTa₂O₆, LaLuO₃ and a bismuth borate.", "electronic_dielectric_constant": 2.3, "static_dielectric_constant": 4.87, "mean_born_charges_e": {"Al": 2.71, "B": 2.17, "O": -1.61, "Si": 3.2}}, "run_times": ["r²SCAN+rVV10 relaxation, perturbation theory with a field and Allen–Feldman sums in our DFT code (102 atoms): 363 s on 16 vCPUs (AMD EPYC)."]}